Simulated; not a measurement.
{"formula": "CeScCl5", "space_group": "P2_1/m", "property": "effective masses", "method": {"name": "r²SCAN+U without spin–orbit coupling or phonons, as the bare bands' conductivity masses, averaged over each edge's carriers at 300 K", "program": "The DFT code and BoltzTraP2 26.3.1"}, "notes": ["A carrier's mass is the harmonic mean over directions.", "The distance to the next band is the least at one k-point, among the states within 0.1 eV of the edge.", "A density-of-states mass is that of one band with both spins which would hold as many carriers.", "The moments are held in their order, which a real crystal may have lost at 300 K. Another order, even of nearly the same energy, can halve or double a heavy mass.", "Values are capped at 50 mₑ. A heavier mass is only rough, and the interpolation's noise can make it far too light.", "These masses can depend strongly on the U, and with the same U two codes differed by a quarter in one of our tests. Real carriers in such a crystal may hop as small polarons, which are left out.", "Coordinates of k are in the reciprocal axes of the conventional cell.", "The remaining notes are on the crystal's structure and ground state.", "r²SCAN+U can choose the wrong magnetic order, or give one to a crystal that really has none."], "caution": "Some of these results are doubtful; see the notes after them.", "values": {"electron_mass_mₑ": 42, "electron_masses_by_direction_mₑ": {"along b": 18, "at 2° from a": "over 50", "at 2° from the normal to the ab plane": "over 50"}, "electron_density_of_states_mass_mₑ": 17, "effective_density_of_conduction_states_at_300_K_per_cm3": 1.8e+21, "conduction_bottom_at": "Γ", "distance_to_the_next_conduction_band_of_its_spin_eV": 0.0, "distance_to_the_conduction_bottom_of_the_other_spin_eV": 0.16, "hole_mass_mₑ": 9.0, "hole_masses_by_direction_mₑ": {"along a": 4.4, "along b": 11, "along c": "over 50"}, "hole_density_of_states_mass_mₑ": 8.0, "effective_density_of_valence_states_at_300_K_per_cm3": 5.7e+20, "valence_top_at": "near k = (0, 0.34, 0.5)", "distance_to_the_next_valence_band_of_its_spin_eV": 0.0, "distance_to_the_valence_top_of_the_other_spin_eV": "over 3"}, "structure": {"cell": {"a": 7.128, "b": 3.931, "c": 12.349, "beta": 90.88}, "sites": [["Ce", "2e", 0.0527, 0.25, 0.3272], ["Sc", "2e", 0.5731, 0.25, 0.8534], ["Cl", "2e", 0.1658, 0.25, 0.5651], ["Cl", "2e", 0.3239, 0.25, 0.0164], ["Cl", "2e", 0.6497, 0.25, 0.2133], ["Cl", "2e", 0.6516, 0.25, 0.645], ["Cl", "2e", 0.9451, 0.25, 0.8415]], "relaxed_in": "r²SCAN+U (U = 1 eV on Ce)", "starting_structure": "a calculated one from the Alexandria database"}, "ground_state": {"method": "r²SCAN+U", "program": "dft", "energy_above_hull_meV_per_atom": 57, "magnetic_order": "ferromagnetic", "kind_of_order_is_decided_in_this_method": false}, "notes_on_the_results": {"notes": ["Electrons, whose edge lies at Γ: 17.7 mₑ along b, 76 at 2° from a and 730 at 2° from the normal to the ab plane, with a harmonic mean of 42.1. Their density-of-states mass, that of one band with both spins which would hold as many carriers as all their valleys do, is 17.4 mₑ. At the edge's own wavevector, the next band of its spin lies 0.01 eV higher. Among the states within 0.1 eV of the edge, that vertical distance falls to zero. The other spin's edge lies about 0.16 eV higher.", "Holes, whose edge lies at a point near k = (0, 0.34, 0.5): 4.42 mₑ along a, 10.9 along b and 73 along c, with a harmonic mean of 9.05. Their density-of-states mass, that of one band with both spins which would hold as many carriers as all their valleys do, is 8.05 mₑ. At the edge's own wavevector, the next band of its spin lies 0.06 eV lower. Among the states within 0.1 eV of the edge, that vertical distance falls to zero. The other spin's edge lies about 3.45 eV lower.", "HSE06 puts the conduction bottom in the other spin, so the electrons' masses may differ from these.", "The gap of these bands, 0.40 eV, is well under HSE06's, 0.88, so their edges may be other states than the real ones, or have other shapes.", "The conduction band may be cerium's 4f, which r²SCAN misplaces.", "The remaining notes are on the crystal's structure and ground state.", "The magnetic order is undecided, since the lowest states are too close to rank with confidence.", "An order of the f orbitals shifts atoms by up to 0.02 Å, which is averaged out in the structure that is given.", "The crystal has moments on Sc, which has no U, and in our tests on such compounds the gap in r²SCAN+U was typically a third of HSE06's."], "on_the_method": {"known_error": "We have no test on magnets or on bands as narrow as its electrons' and holes', whose masses depend strongly on the functional and the U, and whose real carriers often hop as small polarons."}}, "run_times": {"this_property": ["r²SCAN+U single point with band energies, 5 runs (14 atoms, 112 k-points, spin-polarised): from 1.8 min (bands at 2 k-points) to 13 min (bands at 320 k-points) on 16 vCPUs (Intel Xeon), summing to 24 min.", "BoltzTraP2, band interpolation and Boltzmann transport (14 atoms, 10 bands, 300 irreducible k-points): 5 s on 4 vCPUs (Intel Xeon).", "Together these used 6.5 vCPU-hours."]}}